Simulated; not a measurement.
{"formula": "K2Al2Si3O10", "space_group": "Fdd2", "property": "effective masses", "method": {"name": "r²SCAN without spin–orbit coupling or phonons, as the bare bands' conductivity masses, averaged over each edge's carriers at 300 K", "program": "The DFT code and BoltzTraP2 26.3.1", "known_error": "We have no test on bands as narrow as its holes', whose masses depend strongly on the functional, and whose real carriers often hop as small polarons, while in our tests the electrons' masses of 12 semiconductors were 8% off HSE06's."}, "notes": ["A carrier's mass is the harmonic mean over directions.", "The distance to the next band is the least at one k-point, among the states within 0.1 eV of the edge.", "The remaining notes are on the crystal's structure and ground state.", "The gap in r²SCAN is typically 20 to 30% too narrow, by our tests."], "structure": {"cell": {"a": 16.891, "b": 18.171, "c": 6.496}, "sites": [["K", "16b", 0.0504, 0.1836, 0], ["Al", "16b", 0.035, 0.0977, 0.4847], ["Si", "8a", 0, 0, 0.8671], ["Si", "16b", 0.1063, 0.4716, 0.7427], ["O", "16b", 0.0422, 0.0637, 0.7353], ["O", "16b", 0.0524, 0.1936, 0.476], ["O", "16b", 0.0613, 0.4193, 0.9046], ["O", "16b", 0.0671, 0.4613, 0.5121], ["O", "16b", 0.1015, 0.057, 0.3095]], "relaxed_in": "r²SCAN", "starting_structure": "a calculated one from the Materials Project"}, "values": {"electron_mass_mₑ": 0.5, "electron_masses_by_direction_mₑ": {"along c": 0.5, "along a": 0.5, "along b": 0.51}, "electron_density_of_states_mass_mₑ": 0.5, "effective_density_of_conduction_states_at_300_K_per_cm3": 8.8e+18, "conduction_bottom_at": "Γ", "distance_to_the_next_conduction_band_eV": 1.7, "hole_mass_mₑ": 4.2, "hole_masses_by_direction_mₑ": {"along c": 2.1, "along b": 7.9, "along a": 8.7}, "hole_density_of_states_mass_mₑ": 4.1, "effective_density_of_valence_states_at_300_K_per_cm3": 2.1e+20, "valence_top_at": "Γ", "distance_to_the_next_valence_band_eV": 0.0}, "ground_state": {"method": "r²SCAN", "program": "dft", "energy_above_hull_meV_per_atom": 23, "magnetic_order": "none"}, "run_times": {"this_property": ["r²SCAN single point with band energies, 5 runs (34 atoms, 24 k-points): from 20 s (bands at 37 k-points) to 84 s (bands at 320 k-points) on 16 vCPUs (AMD EPYC), summing to 4.9 min.", "BoltzTraP2, band interpolation and Boltzmann transport (34 atoms, 9 bands, 275 irreducible k-points): 4 s on 4 vCPUs (Intel Xeon).", "Together these used 79 vCPU-minutes."]}}